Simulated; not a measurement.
{"property": "binding of a point defect to a dislocation", "host": "InP", "host_structure": "zinc-blende", "dislocation": "30° Shockley partial", "burgers_vector": "1/6⟨112⟩, 2.41 Å long", "line": "⟨110⟩", "glide_plane": "{111}", "core": "In core", "form": "glide set, with its core atoms paired along the line", "defect": "Ga in place of P", "series": ["Substitutes for P, and its vacancy, at the 30° Shockley partial (In core) in InP, by defect", "Ga in place of P at the dislocations of InP, by dislocation"], "definition": "The defect's energy in the perfect crystal less that at its best place found at the core, each over the same cell without it, so that a positive value means attraction. The defect is defined by the atoms added and removed, and may take any shape. The main value has the Fermi level 65% of the way up each method's own gap, which is about as near to the middle as the clean cores stay neutral in HSE06, and on each side the charge that HSE06 makes stable there, among those found. The cores' own bands keep their filling.", "cell": "A periodic cell of 576 atoms, 16.7 Å long along the line, has two straight dislocations of opposite sign, joined by a ribbon of intrinsic stacking fault. Each lies 20 Å from the nearest other, and the cell was strained to cancel its mean stress, except along the line. The two cores are chemically unlike, and can carry opposite charges, which shifts each one's electrostatic potential. One dislocation takes the defect.", "method": "Plane-wave PAW DFT in our DFT code, at 0 K, with no vibrations or spin–orbit coupling. Every run has a cutoff of 330 eV (the middle of its fade, and below the program's default for many elements) and Gaussian smearing of 0.01 eV. r²SCAN relaxed the structures, at its own lattice. The values in HSE06 and a dielectric-dependent r²SCAN hybrid (10.3% exact exchange, which is 1/ε∞ in r²SCAN) are single points on those. Each supercell's energy follows our DFT code's search for lower electronic states, magnetic ones included. The reference is a perfect supercell of 576 atoms with the same length along the line. Forces are under 0.02 eV/Å, at the k-point (¼, ¼, ¼). Charged cells have Kumagai and Oba's correction, with r²SCAN's static permittivity (a mean of 12.7), and the two cells are aligned by the potential at the atoms farthest from the cores. A charge counts only where our own test finds its carriers bound to the defect, and not spread through the cell or along a core. A carrier that only a hybrid's own relaxation would trap is missed.", "search": "At the core the learned potential PET-MAD made 68 relaxations, from unlike sites and from random leaps. At each charge of the main search another learned potential relaxed 48 starts. DFT relaxed 31 structures: the lowest of those and some sites picked for their strain or bonding, and at other charges its own lowest and some with a bond opened. The perfect crystal was searched likewise, with 11 in DFT.", "known_errors": "This kind of calculation missed its small check against measurements. In Si, r²SCAN binds neutral O 44% and neutral B 90% more strongly than measured, and neutral Au 53% more weakly, though measurements average over sites. A weaker check of sites, mostly against images of nitride alloys, passed with 9 of 10: in eight cases in GaN, AlN and diamond (four from one experiment) r²SCAN puts the solute on the observed side of the core, as its size alone would, and in GaN it picks the dislocation that gathers more Al, but not the one that gathers more Mg. Binding energies in other hosts, and the charge levels, are unchecked. In 15 repeats, a cell with 1.8 times the atoms changed r²SCAN's binding by 0.025 eV (3%) on average, and by up to 0.08 eV (20%) for a charged dopant in GaAs. In 5, a longer line changed it by 0.016 eV (1%) on average. In 29 random cases, two searches from different seeds, one twice as wide and neither with exchanges of atoms, gave main values within 0.05 eV in 25. For a vacancy and an interstitial in SiC they differed by 0.6 and 0.7 eV (19 and 66%). In 6 cases the energy at some charge differed by over 0.1 eV, so the other charges and the levels are less sure. On 67 bindings in 14 semiconductors, r²SCAN in VASP differed by 0.024 eV (2%) on average, and at most by 0.18 eV (43%), for Cu in InP. That leaves out five in which VASP ended in another spin state, and those in which it gave no value. In 58 tests of r²SCAN, PBEsol and RPBE on small cells, these settings gave forces within 0.5% of those at 600 eV with the default cores.", "charge": {"at_the_core": 0, "in_the_perfect_crystal": -1}, "binding_energy_eV": {"r²SCAN": 1.18, "HSE06": 1.32, "dielectric-dependent r²SCAN hybrid": 1.16}, "by_charge": {"+3": {"r²SCAN at the core": "4 In at 2.56–2.76 Å, 1.0 μB, but not stable while the clean core is neutral, so the core itself may hold these carriers", "r²SCAN in the perfect crystal": "not calculated"}, "+2": {"r²SCAN at the core": "5 In at 2.53–3.14 Å, 0.0 μB, but not stable while the clean core is neutral, so the core itself may hold these carriers", "r²SCAN in the perfect crystal": "4 In at 2.59–2.95 Å, 0.0 μB, and metastable, as freeing carriers to a band gains 0.26 eV"}, "+1": {"r²SCAN at the core": "4 In at 2.54–2.75 Å, 1.0 μB, but not stable while the clean core is neutral, so the core itself may hold these carriers", "r²SCAN in the perfect crystal": "4 In at 2.71 Å, 3.0 μB"}, "0": {"r²SCAN at the core": "4 In at 2.53–2.76 Å, 0.0 μB", "r²SCAN in the perfect crystal": "4 In at 2.62–2.65 Å, 2.0 μB", "binding_eV": {"r²SCAN": 1.31, "HSE06": 1.42}}, "−1": {"r²SCAN at the core": "4 In at 2.60–2.68 Å, 1.0 μB, and metastable, as freeing carriers to a band gains 0.30 eV", "r²SCAN in the perfect crystal": "4 In at 2.56–2.58 Å, 1.0 μB"}, "−2": {"r²SCAN at the core": "4 In at 2.53–2.58 Å, 0.0 μB, but not stable while the clean core is neutral, so the core itself may hold these carriers", "r²SCAN in the perfect crystal": "4 In at 2.51–2.52 Å, 0.0 μB"}}, "charge_levels": {"about": "Transitions between the charges that count, in eV above the perfect crystal's valence edge, so with no shallow, hydrogen-like ones. HSE06 has only the charges that r²SCAN makes stable in or near its gap, at the core or in the crystal. The core's are given only within the window in which the clean core stays neutral, as judged by the clean array's bands and by opening a bond to trap two carriers.", "r²SCAN": {"crystal's_gap": 1.03, "in_the_perfect_crystal": {"+1/0": 0.26, "0/−1": 0.54, "−1/−2": 0.87}, "window": [0.56, 1.01], "at_the_core": "none found", "binding_eV_with_the_Fermi_level_at_the_window's_ends": [1.29, 0.7]}, "HSE06": {"crystal's_gap": 1.36, "in_the_perfect_crystal": {"+1/0": 0.52, "0/−1": 0.77, "−1/−2": 1.09}, "window": [0.83, 1.33], "at_the_core": "none found", "binding_eV_with_the_Fermi_level_at_the_window's_ends": [1.37, 0.63]}}, "by_place": {"about": "r²SCAN's binding at each unlike place that it relaxed, with the charge 0 there and in the perfect crystal.", "columns": ["x from the core's middle (Å)", "y", "the clean site's volume (% over the crystal's)", "nearest atoms", "binding (eV)"], "rows": [[2.1, -0.3, 0.0, "4 In at 2.53–2.76 Å, with 0 μB, for 2 in the crystal", 1.31], [-1.9, -0.3, -0.8, "4 In at 2.53–2.76 Å, with 0 μB, for 2 in the crystal", 1.23], [1.8, -0.2, 0.0, "5 In at 2.58–2.83 Å, with 0 μB, for 2 in the crystal", 1.09], [2.2, -0.3, 7.3, "4 In at 2.61–2.72 Å, with 0 μB, for 2 in the crystal", 0.81], [-0.4, -3.6, 3.9, "4 In at 2.52–2.56 Å, with 0 μB, for 2 in the crystal", 0.79], [-0.4, -3.2, 3.9, "4 In at 2.61–2.83 Å, with 0 μB, for 2 in the crystal", 0.6], [-1.0, 6.8, -2.0, "4 In at 2.54–2.72 Å, with 0 μB, for 2 in the crystal", 0.06], [9.1, -10.5, 0.0, "4 In at 2.59–2.65 Å, with 0 μB, for 2 in the crystal", -0.05, "between the dislocations"]]}, "structures_in_r²SCAN": {"about": "Of the main states. Atoms are given in Å from the guest, with z along the line, and at the core y normal to {111}. The crystal's nearest neighbours are 2.56 Å apart. A Löwdin charge depends on its basis, and suits only a comparison of the two places.", "clean_core": {"period_ang": 8.35, "in_8.35_ang_of_line": {"rings_of_3_4_5_or_7_atoms": {"5": 3}, "atoms_without_their_four_usual_neighbours": {"In bonded to 1 In and 3 P": 2}}, "shortest_and_longest_bonds_ang": {"In–P": [2.51, 2.65], "In–In": [2.8, 2.8]}, "least_and_greatest_bond_angle_deg": [89, 128]}, "at_the_core": {"ang_from_the_core's_middle": 2.2, "side": "level with its middle", "clean_site's_Voronoi_volume_percent_over_the_crystal's": 0.0, "clean_site's_neighbours": {"In": 4}, "nearest_atoms": "4 In at 2.53–2.76 Å", "ang_off_its_site": 0.51, "host_atoms_that_moved_over_0.3_bonds": 0, "Lowdin_charge_e": -0.47, "moment_added_to_the_cell_muB": 0.0, "atoms": ["Ga 0.00 0.00 0.00", "In -2.10 1.19 0.76", "In -0.26 -2.54 -0.14", "In 1.56 0.92 -1.82", "In 1.07 1.01 2.33", "In -1.76 1.01 -2.48", "P 0.17 0.03 -3.86", "P 1.00 -3.37 2.00", "P 1.58 3.49 -1.49", "P 1.05 -3.46 -2.16", "P 3.53 0.06 2.32", "P 3.88 -0.02 -1.87", "P -2.06 3.70 0.91", "P -2.69 -3.40 -0.48", "In 0.38 4.38 0.62", "P -4.27 0.04 1.28", "P -0.01 0.09 4.51"]}, "in_the_perfect_crystal": {"nearest_atoms": "4 In at 2.56–2.58 Å", "ang_off_its_site": 0.01, "host_atoms_that_moved_over_0.3_bonds": 0, "Lowdin_charge_e": -0.45, "moment_added_to_the_cell_muB": 1.0, "guest's_Hirshfeld_moment_muB": 0.24, "charge_correction_eV": 0.05, "atoms": ["Ga 0.00 0.00 0.00", "In 2.43 0.81 0.11", "In 0.05 -2.56 -0.11", "In -1.21 0.98 2.05", "In -1.32 0.81 -2.05", "P -0.02 0.03 4.16", "P -0.04 0.01 -4.16", "P 1.20 -3.42 2.05", "P 3.62 0.01 -2.05", "P 2.43 3.40 0.02", "P -2.40 -3.42 -0.02", "P -1.24 3.40 -2.09", "P -3.62 0.03 2.09", "P 3.70 0.00 2.16", "P 1.24 -3.49 -2.16", "P -3.73 -0.01 -2.13", "P -1.24 3.52 2.13"]}}, "run_times": ["r²SCAN relaxation of the host alone in the dipole's cell, with a search for lower electronic states, in our DFT code (576 atoms): 53 s on one H100.", "a search of a defect's sites and shapes, with the learned potential PET-MAD, 2 runs (576 atoms): 171 to 229 s each on 16 vCPUs (AMD EPYC).", "r²SCAN relaxation of the defect in the dipole's cell, with a search for lower electronic states, in our DFT code, 31 runs (576 atoms): 52 to 246 s each on one H100.", "relaxations with a learned potential, and not DFT, 11 runs (576 atoms): 3 to 10 s each on one shared H100.", "r²SCAN relaxation of the host after the guest has left, in the dipole's cell, with a search for lower electronic states, in our DFT code, 2 runs (576 atoms): 71 to 81 s each on one H100.", "HSE06 single point of the defect in the dipole's cell, with a search for lower electronic states, in our DFT code, 4 runs (576 atoms): 126 to 146 s each on one H100.", "HSE06 single point of the host alone in the dipole's cell, with a search for lower electronic states, in our DFT code (576 atoms): 116 s on one H100.", "r²SCAN relaxation of carriers that the clean core traps, in the dipole's cell, with a search for lower electronic states, in our DFT code, 2 runs (576 atoms): 49 to 128 s each on one H200.", "HSE06 single point of carriers that the clean core traps, in the dipole's cell, with a search for lower electronic states, in our DFT code (576 atoms): 108 s on one H200.", "dielectric-dependent r²SCAN hybrid single point of the defect in the dipole's cell, with a search for lower electronic states, in our DFT code (576 atoms): 182 s on one H100.", "dielectric-dependent r²SCAN hybrid single point of the host alone in the dipole's cell, with a search for lower electronic states, in our DFT code (576 atoms): 146 s on one H200.", "r²SCAN relaxation of the host alone in the perfect supercell, with a search for lower electronic states, in our DFT code (576 atoms): 46 s on one H100.", "r²SCAN relaxation of the defect in the perfect supercell, with a search for lower electronic states, in our DFT code, 8 runs (576 atoms): 74 to 721 s each on one H200.", "r²SCAN relaxation of the defect in the perfect supercell, with a search for lower electronic states, in our DFT code, 3 runs (576 atoms): 51 to 650 s each on one H100.", "HSE06 single point of the defect in the perfect supercell, with a search for lower electronic states, in our DFT code, 4 runs (576 atoms): 110 to 261 s each on one H200.", "HSE06 single point of the host alone in the perfect supercell, with a search for lower electronic states, in our DFT code (576 atoms): 111 s on one H200.", "HSE06 single point of the defect in the perfect supercell, with a search for lower electronic states, in our DFT code (576 atoms): 135 s on one H100.", "dielectric-dependent r²SCAN hybrid single point of the defect in the perfect supercell, with a search for lower electronic states, in our DFT code (576 atoms): 190 s on one H100.", "dielectric-dependent r²SCAN hybrid single point of the host alone in the perfect supercell, with a search for lower electronic states, in our DFT code (576 atoms): 148 s on one H200."]}